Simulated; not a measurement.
{"formula": "Zr2TiNi2Pd2As4", "space_group": "Pm", "property": "Bader charges", "method": {"name": "r²SCAN, with Bader's analysis of the density", "program": "our DFT code", "known_error": "In our tests on over 100 crystals, our DFT code's and VASP's mean charges of an element differed by 0.01 e in the median, and by about 0.3 e at most, in perchlorates, where our DFT code's match a calculation with all the electrons."}, "notes": ["Sites are numbered by element in the order of the structure's list, and are given only where an element's atoms differ by 0.05 e or more.", "A Bader charge is not an oxidation state: in a salt it's usually smaller, and in an alloy it also counts how the atoms share the space.", "Our own script averages the atoms' charges, and gives any maximum of the density on a bond between two like atoms of a non-metal or metalloid to those atoms.", "Electrons between the atoms, as in an electride, count as an atom's unless the density has a maximum there."], "structure": {"cell": {"a": 6.428, "b": 3.827, "c": 7.376, "beta": 90.11}, "sites": [["Zr", "1a", 0, 0, 0], ["Zr", "1b", 0.0692, 0.5, 0.6217], ["Ti", "1a", 0.507, 0, 0.1419], ["Ni", "1a", 0.3971, 0, 0.7591], ["Ni", "1a", 0.908, 0, 0.3698], ["Pd", "1b", 0.1748, 0.5, 0.253], ["Pd", "1b", 0.6857, 0.5, 0.8793], ["As", "1a", 0.3207, 0, 0.4461], ["As", "1a", 0.7695, 0, 0.6695], ["As", "1b", 0.3005, 0.5, 0.9326], ["As", "1b", 0.7664, 0.5, 0.2234]], "relaxed_in": "r²SCAN", "starting_structure": "a calculated one from the Open Quantum Materials Database"}, "values": {"mean_charges_e": {"Zr": 1.65, "Ti": 1.45, "Ni": -0.11, "Pd": -0.61, "As": -0.83}, "charges_of_unlike_sites_e": {"Ni1": -0.07, "Ni2": -0.15, "As1": -0.67, "As2": -0.78, "As3": -1.05, "As4": -0.8}, "mean_basin_volumes_Å3": {"Zr": 13.7, "Ti": 10.6, "Ni": 13.0, "Pd": 17.6, "As": 20.5}}, "ground_state": {"method": "r²SCAN", "program": "our DFT code", "energy_above_hull_meV_per_atom": 42, "magnetic_order": "none"}, "run_times": {"this_property": ["Our DFT code, r²SCAN single point with Bader charges (11 atoms, 480 k-points): 42 s on 16 vCPUs (Intel Xeon)."]}}